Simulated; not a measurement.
{"formula": "MgNi2IrO6", "space_group": "R3", "property": "relaxed structure and formation energy", "method": {"name": "r²SCAN+U (U = 2.4 eV on Ni)", "program": "dft", "known_error": "On oxides and halides with a U in our tests, it missed measured formation enthalpies by 0.03 eV per atom and volumes by 1% on average. Its competing phases and elements may have used any of our builds. Put on one zero, their energies agreed within 0.13 meV per atom in nine of ten, but about one magnetic run in fifty ended in another state."}, "notes": ["A learned potential took the relaxation's first steps, and DFT finished it. No distortion of lower symmetry was looked for, except any that an order of spins or orbitals brings, so the crystal may be unstable against one.", "The values with spin–orbit coupling rest on a further run, with no atom moved and the spins started along c. All the others leave it out.", "The hull is built from a list of measured and predicted phases of these elements, in the same method. Most of those were relaxed by a learned potential and then loosely by DFT, which in a few left the potential's cell as it was.", "The energies of the metals with a U, and of O₂, F₂ and Cl₂, each have a shift that is fitted to measured formation enthalpies.", "A label such as Ni1 counts that element's sites, in the structure's order.", "The formation energy is relative to hcp Mg, Ni's fitted energy, fcc Ir and O₂'s fitted energy.", "Our list of phases has no other structure of this formula, so none was compared.", "Its two gaps alone don't show whether spin–orbit coupling has inverted the bands.", "With spin–orbit coupling a gap in r²SCAN+U is usually too narrow, unless the bands are inverted, so it needn't be nearer the real one than the gap without.", "The magnetic orders were compared without spin–orbit coupling, which is strong on Ir, and can change which is lowest.", "r²SCAN+U can choose the wrong magnetic order, or give one to a crystal that really has none."], "caution": "Some of these results are doubtful; see the notes after them.", "structure": {"cell": {"a": 5.07, "c": 13.724}, "sites": [["Mg", "3a", 0, 0, 0], ["Ni", "3a", 0, 0, 0.2034], ["Ni", "3a", 0, 0, 0.7083], ["Ir", "3a", 0, 0, 0.5094], ["O", "9b", 0.0074, 0.3596, 0.7725], ["O", "9b", 0.0379, 0.6679, 0.2681]], "relaxed_in": "r²SCAN+U (U = 2.4 eV on Ni)", "before_relaxation": {"source": "a calculated one from the Alexandria database", "space_group": "R3", "cell": {"a": 5.132, "c": 13.883}, "sites": [["Mg", "3a", 0, 0, 0], ["Ni", "3a", 0, 0, 0.204], ["Ni", "3a", 0, 0, 0.709], ["Ir", "3a", 0, 0, 0.51], ["O", "9b", 0.0068, 0.3611, 0.7724], ["O", "9b", 0.0371, 0.6673, 0.2681]]}}, "values": {"formation_energy_eV_per_atom": -1.432, "energy_above_hull_meV_per_atom": 37, "band_gap_eV": 0.32, "gap_is_direct": false, "least_direct_gap_eV": 0.45, "density_g_per_cm3": 7.01, "volume_Å3_per_atom": 10.18, "magnetic_order": "ferrimagnetic", "kind_of_order_is_decided_in_this_method": true, "net_moment_μB_per_formula_unit": 1.0, "formation_energy_with_spin_orbit_eV_per_atom": -1.44, "band_gap_with_spin_orbit_eV": 0.2, "dimensions_of_bonding": 3, "is_polar": true, "nearest_neighbours_Å": {"Ir–O": 1.92, "Ni–O": 2.0, "Mg–O": 2.01}, "neighbours": {"Mg": "6 O (3 at 2.01 and 3 at 2.17 Å) [MgO₆ octahedron, angles 80 to 102°]", "Ni1": "6 O (3 at 2.00 and 3 at 2.09 Å) [NiO₆ octahedron, angles 82 to 102°]", "Ni2": "6 O (3 at 2.01 and 3 at 2.10 Å) [NiO₆ octahedron, angles 77 to 102°]", "Ir": "6 O (3 at 1.92 and 3 at 1.96 Å) [IrO₆ octahedron, angles 83 to 97°]", "O1": "1 Ir at 1.92 Å, 2 Ni at 2.01 and 2.09 Å and 1 Mg at 2.17 Å", "O2": "1 Ir at 1.96 Å, 2 Ni at 2.00 and 2.10 Å and 1 Mg at 2.01 Å"}, "shortest_distances_of_other_pairs_Å": {"Ni–Ir": 2.73, "Mg–Ni": 2.79, "Mg–Ir": 3.64, "Ni–Ni": 3.67}, "lowest_mixture_of_other_formulas": [{"formula": "Mg4Ni3O8", "space_group": "I4/mmm", "share_of_atoms": 0.375, "formation_energy_eV_per_atom": -2.152, "structure_is_from": "our own calculations"}, {"formula": "NiIr2O6", "space_group": "P4_2/mnm", "share_of_atoms": 0.3, "formation_energy_eV_per_atom": -1.053, "structure_is_by_analogy": true}, {"formula": "NiIrO4", "space_group": "Cmmm", "share_of_atoms": 0.2, "formation_energy_eV_per_atom": -1.003, "structure_is_from": "OQMD"}, {"formula": "Ni7O8", "space_group": "Fm-3m", "share_of_atoms": 0.125, "formation_energy_eV_per_atom": -1.166, "structure_is_from": "our own calculations"}], "energy_above_that_mixture_meV_per_atom": 37}, "notes_on_the_results": {"notes": ["Through its 6 O, Mg shares a face with 1 Ni, edges with 3 Ni, and corners with 3 Ni and 6 Ir. Through its 6 O, Ni1 shares a face with 1 Mg, edges with 3 Ir, and corners with 3 Mg and 6 Ni (Ni–O–Ni 127 to 133°). Through its 6 O, Ni2 shares a face with 1 Ir, edges with 3 Mg, and corners with 6 Ni (Ni–O–Ni 127 to 133°) and 3 Ir. Through its 6 O, Ir shares a face with 1 Ni, edges with 3 Ni, and corners with 6 Mg and 3 Ni.", "Occupations of the d shells' natural orbitals, out of 1 for each spin, with U = 2.4 eV on Ni: Ni1, majority 0.99 × 3, 0.97 × 2 and minority 1.00 × 3, 0.16 × 2; Ni2, majority 0.99 × 3, 0.96 × 2 and minority 1.00, 0.99 × 2, 0.18 × 2.", "The electrons with a U may settle in several states, and this is the lowest that a search found in this cell.", "The band gap is indirect, from a point near k = (0, 0, 0.24) to the zone-boundary point k = (0, 0.5, 1). Both edges of the gap belong to the majority spin. The least direct gap within one spin lies at a point near k = (0, 0.43, 0.74). Here k is in the reciprocal axes of the conventional cell.", "The crystal has moments on Ir, which has no U, and in our tests on such compounds the gap in r²SCAN+U was typically a third of HSE06's."]}, "run_times": {"relaxation_and_ground_state": ["The learned potential PET-OMat, first guess at the structure, which DFT may not use (10 atoms): 8 s on 4 vCPUs (AMD EPYC).", "r²SCAN+U single point, 9 runs (10 atoms): from 7 s (4×4×4 k-mesh, spin-polarised, light settings) to 20 s (6×6×6 k-mesh, spin-polarised, light settings) on 4 vCPUs (AMD EPYC), summing to 2.1 min.", "r²SCAN+U single point, 15 runs (spin-polarised): from 8 s to 19 s (both of those: 20 atoms, 108 k-points, light settings) on 16 vCPUs (AMD EPYC), summing to 3.4 min.", "r²SCAN+U search for the lowest filling of the orbitals, 2 runs (10 atoms, 3×3×3 k-mesh, spin-polarised, light settings): 9 s to 3.2 min each on 4 vCPUs (AMD EPYC).", "r²SCAN+U relaxation, 2 runs (10 atoms, 6×6×6 k-mesh, spin-polarised, 7 steps): 16 to 20 s each on 16 vCPUs (AMD EPYC).", "r²SCAN+U single point with band energies, 3 runs (10 atoms, 432 k-points, spin-polarised): from 12 s (bands at 61 k-points) to 22 s (bands at 249 k-points) on 16 vCPUs (AMD EPYC), summing to 50 s.", "r²SCAN+U single point with band energies (10 atoms, 5×5×5 k-mesh, bands at 19 k-points, spin-polarised): 16 s on 4 vCPUs (AMD EPYC).", "r²SCAN+U+SOC single point with band energies, 2 runs (10 atoms, 5×5×5 k-mesh): 16 s (bands at 19 k-points) and 16 s (with a search for the band edges over many further k-points) on 16 vCPUs (AMD EPYC).", "Together these used 1.8 vCPU-hours."]}}